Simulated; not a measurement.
{"formula": "Mg2Pd8Se", "space_group": "Immm", "property": "plasma frequency and Fermi velocity", "method": {"name": "r²SCAN", "program": "The DFT code and BoltzTraP2 26.3.1", "known_error": "In our tests on 28 metals, its plasma frequencies missed the measured ones by 13% in the median and were mostly too high, most of all in the magnets Fe and FeSn, at 1.7 and 2.6 times the measured."}, "notes": ["BoltzTraP2 interpolated the bands from 1331 irreducible k-points. The sums over the Fermi surface are at 300 K, without spin–orbit coupling. The plasma frequency is Drude's, unscreened. All electrons are taken to have one mean free path λ, which isn't calculated. Correlations that make electrons heavier are left out."], "structure": {"cell": {"a": 4.504, "b": 5.675, "c": 13.592}, "sites": [["Mg", "4i", 0, 0, 0.1884], ["Pd", "4g", 0, 0.2438, 0], ["Pd", "4j", 0.5, 0, 0.3148], ["Pd", "8l", 0, 0.2611, 0.3605], ["Se", "2c", 0.5, 0.5, 0]], "relaxed_in": "r²SCAN", "starting_structure": "a calculated one from the Alexandria database"}, "values": {"plasma_frequency_eV": 3.5, "rms_fermi_velocity_1e5_m_per_s": 4.59, "resistivity_times_mean_free_path_1e-16_ohm_m2": 19.5, "lowest_plasma_frequency_eV": 3.37, "highest_plasma_frequency_eV": 3.63, "resistivity_times_mean_free_path_along_best_axis_1e-16_ohm_m2": 18.5, "resistivity_times_mean_free_path_along_worst_axis_1e-16_ohm_m2": 21.3}, "ground_state": {"method": "r²SCAN", "program": "dft", "energy_above_hull_meV_per_atom": 70, "magnetic_order": "none"}, "notes_on_the_results": {"notes": ["The plasma frequency is 3.63 eV along c, 3.48 along a and 3.37 along b, with a root mean square of 3.50. On their own k-mesh, these sums have 0.35 states per eV and atom at the Fermi level.", "The resistivity times λ is 18.5 × 10⁻¹⁶ Ω m² along a, 18.9 along c and 21.3 along b, with a harmonic mean of 19.5."]}, "run_times": {"this_property": ["r²SCAN single point with band energies, 8 runs (11 atoms, 240 k-points): from 11 s (bands at 79 k-points) to 25 s (bands at 320 k-points) on 16 vCPUs, summing to 2.5 min.", "BoltzTraP2, band interpolation and Boltzmann transport, 4 runs (11 atoms, 7 bands): from 3 s (79 irreducible k-points) to 12 s (1,331 irreducible k-points) on 4 vCPUs (AMD EPYC), summing to 23 s.", "Together these used 42 vCPU-minutes."]}}